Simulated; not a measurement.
{"formula": "Ba2Au3In", "space_group": "Fmmm", "property": "Bader charges", "method": {"name": "r²SCAN, with Bader's analysis of the density", "program": "our DFT code", "known_error": "In our tests on over 100 crystals, our DFT code's and VASP's mean charges of an element differed by 0.01 e in the median, and by about 0.3 e at most, in perchlorates, where our DFT code's match a calculation with all the electrons."}, "notes": ["Sites are numbered by element in the order of the structure's list, and are given only where an element's atoms differ by 0.05 e or more.", "A Bader charge is not an oxidation state: in a salt it's usually smaller, and in an alloy it also counts how the atoms share the space.", "Our own script averages the atoms' charges, and gives any maximum of the density on a bond between two like atoms of a non-metal or metalloid to those atoms.", "Electrons between the atoms, as in an electride, count as an atom's unless the density has a maximum there.", "The values leave out spin–orbit coupling."], "structure": {"cell": {"a": 8.797, "b": 9.794, "c": 16.621}, "sites": [["Ba", "8f", 0.25, 0.25, 0.25], ["Ba", "8g", 0.2397, 0, 0], ["Au", "8i", 0, 0, 0.167], ["Au", "16m", 0, 0.246, 0.4155], ["In", "8i", 0, 0, 0.3337]], "relaxed_in": "r²SCAN", "starting_structure": "a calculated one from the Alexandria database"}, "values": {"mean_charges_e": {"Ba": 1.32, "Au": -0.87, "In": -0.03}, "charges_of_unlike_sites_e": {"Au1": -0.9, "Au2": -0.85}, "mean_basin_volumes_Å3": {"Ba": 27.6, "Au": 31.7, "In": 28.6}}, "ground_state": {"method": "r²SCAN", "program": "our DFT code", "energy_above_hull_meV_per_atom": 58, "magnetic_order": "none"}, "run_times": {"this_property": ["Our DFT code, r²SCAN single point with Bader charges (12 atoms, 256 k-points): 15 s on 16 vCPUs (AMD EPYC)."]}}